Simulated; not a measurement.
{"material": "amorphous Ge₄₂P₈Se₃₁Te₁₉", "family": "selector and phase-change alloys", "design": {"base": "Ge", "second": "Se", "second_percent": 31, "third": "P", "third_percent": 8, "fourth": "Te", "fourth_percent": 19}, "nominal_atomic_percent": {"Ge": 42.0, "P": 8.0, "Se": 31.0, "Te": 19.0}, "method": "One cell of this glass, which learned potentials quenched from the melt and DFT then relaxed. One cell's values scatter about the glass's. The melts were cooled under a load, which was chosen to bring six trial glasses near their measured densities. So fast a quench leaves more disorder than a real glass has, and the composition may really crystallise or unmix. VASP then calculated the cells in r²SCAN+rVV10 at one k-point, without spin. A cell counts as relaxed if no force is over 0.15 eV/Å. A learned potential proposes how the ions follow a strain or a field, and directions in which it slides are pinned. That can leave one cell's modulus a fifth too high. The moduli are Voigt's averages, an upper bound. Neighbours are counted within 0.4 Å of the sum of their covalent radii but not across four-membered rings, and their means are over the atoms. The mean bond length averages each kind of bond's median. The formation energy is from the elements' crystals and molecules, whose runs had their own cutoff and k-meshes, with no correction. The electrons' responses are plain r²SCAN's. The spectrum is of independent electrons on a finer mesh, with the empty bands raised by HSE06's shift. Tauc's line is fitted where α is 100,000 to 400,000 per cm. The index is at 1550 nm, from that spectrum alone. The index leaves out the defects' absorption, below the Tauc gap or under 0.25 eV in r²SCAN. A nearly gapless cell's index can be a fifth from the others'.", "check_against_measurements": {"summary": "Against measurements on chalcogenide films and glasses, this method's mean error, and its root-mean-square error in a change, were: density 3% low and 4% (32 cases, and 1 with no value); Young's modulus 14% low and 20% (32 cases); index 7% high and 11% (18 cases); dielectric constant κ 4% high and 24% (8 cases, and 2 with no value); Tauc gap 22% low and 29% (27 cases). Over amorphous materials of all sorts, they were 1% high and 2% for 50 bond lengths, and 1% high and 13% for 53 coordination numbers. Between like materials the Tauc gap did no better than predicting no change. There were too few cases to judge dielectric constant κ. No formation energy or thermal conductivity was compared.", "properties": {"density": {"bar": "met", "least_change_taken_as_resolved": "10%"}, "Young's modulus": {"bar": "missed, with an error in a change of 20%, against a bar of 13% and 44% for predicting no change", "least_change_taken_as_resolved": "22%"}, "refractive index": {"bar": "missed, with an error in a change of 11%, against a bar of 3.5% and 22% for predicting no change", "least_change_taken_as_resolved": "13%"}, "mean bond length": {"bar": "missed, with an error in a change of 2.7% among films, against a bar of 2% and 22% for predicting no change", "least_change_taken_as_resolved": "4%"}, "mean coordination number": {"bar": "missed, with an error in a change of 13% (15% among films), against a bar of 10% and 69% for predicting no change", "least_change_taken_as_resolved": "17%"}}, "failed": {"Tauc gap, between like materials": "an error in a change of 29%, against a bar of 9% and 24% for predicting no change"}}, "atoms_in_the_cell": {"Ge": 42, "P": 8, "Se": 31, "Te": 19}, "density_g_per_cm3": 4.943, "youngs_modulus_gpa": 30.478, "mean_coordination": 2.96, "mean_bond_length_angstrom": 2.537, "formation_energy_ev_per_atom": -0.044, "static_dielectric_constant": 26.244, "refractive_index": 4.184, "tauc_gap_ev": 0.557, "bulk_modulus_gpa": 22.472, "shear_modulus_gpa": 11.962, "electronic_dielectric_constant": 15.868, "hse06_gap_between_levels_at_gamma_ev": 0.545, "failures": [], "structure_from_the_learned_potential": {"cubic_cell_side_angstrom": 14.001, "positions_angstrom": {"Ge": [[4.537, 5.005, 4.399], [7.831, 10.615, 11.241], [11.085, 2.434, 6.118], [12.784, 7.638, 0.366], [10.036, 13.453, 7.956], [9.658, 10.721, 7.408], [1.161, 6.609, 10.836], [5.589, 5.201, 9.321], [4.605, 1.517, 10.25], [7.033, 3.758, 1.497], [12.813, 7.281, 4.522], [6.386, 12.631, 8.018], [13.779, 5.329, 0.888], [6.627, 13.659, 1.155], [3.534, 8.681, 8.395], [11.946, 8.099, 7.026], [3.549, 1.989, 2.982], [11.238, 4.591, 2.197], [8.748, 7.176, 10.211], [1.288, 3.167, 12.378], [12.129, 12.854, 0.346], [8.308, 6.593, 7.737], [13.991, 9.667, 13.443], [0.944, 4.615, 3.406], [9.59, 1.41, 1.412], [11.262, 10.628, 3.453], [13.153, 3.352, 9.157], [2.899, 0.388, 7.413], [1.34, 9.901, 4.839], [7.569, 10.149, 1.929], [1.815, 2.514, 6.204], [8.216, 2.928, 8.459], [8.598, 6.754, 1.13], [4.374, 11.09, 3.42], [13.273, 0.301, 7.267], [5.306, 6.92, 2.047], [3.055, 9.682, 11.867], [12.76, 5.977, 11.292], [4.302, 12.371, 6.69], [0.384, 10.195, 9.407], [0.519, 12.655, 12.039], [7.024, 1.161, 13.025]], "P": [[7.961, 0.797, 10.835], [0.804, 8.901, 11.422], [5.359, 10.78, 1.313], [3.324, 10.086, 6.368], [13.461, 2.595, 6.959], [11.743, 1.736, 10.159], [6.17, 13.71, 10.179], [10.374, 1.815, 8.441]], "Se": [[12.886, 12.036, 2.429], [12.82, 13.818, 9.565], [11.578, 2.134, 2.372], [7.332, 10.521, 8.428], [1.852, 11.22, 13.723], [8.725, 2.923, 13.671], [9.797, 13.293, 0.379], [3.542, 4.218, 2.175], [7.371, 8.0, 3.005], [7.728, 1.179, 2.832], [12.432, 4.858, 4.392], [5.517, 12.766, 4.642], [5.026, 2.461, 12.354], [12.3, 11.218, 12.564], [4.759, 3.105, 8.466], [1.315, 3.859, 9.94], [4.389, 8.833, 0.759], [4.684, 9.147, 4.853], [11.714, 5.288, 9.241], [2.594, 0.365, 9.876], [3.011, 10.819, 9.593], [11.283, 7.5, 12.468], [5.905, 6.419, 7.304], [11.527, 13.87, 5.738], [6.585, 8.222, 10.883], [1.083, 12.927, 6.777], [2.07, 11.584, 3.253], [8.795, 4.853, 2.953], [13.75, 0.401, 13.673], [9.078, 4.562, 6.756], [6.47, 5.896, 0.081]], "Te": [[1.172, 7.702, 3.272], [9.341, 8.276, 5.978], [8.823, 11.547, 3.795], [12.652, 3.869, 12.878], [5.634, 12.101, 11.997], [8.939, 9.802, 13.816], [2.177, 5.102, 5.921], [11.174, 8.14, 2.45], [1.025, 1.708, 3.751], [2.016, 5.666, 13.379], [7.781, 4.68, 10.662], [0.907, 7.843, 8.097], [5.065, 2.363, 5.014], [7.808, 0.318, 6.693], [12.72, 10.482, 5.72], [9.489, 12.849, 10.856], [4.309, 6.818, 10.97], [11.127, 9.636, 9.357], [3.96, 0.153, 1.25]]}}, "structure_relaxed_by_dft": {"cubic_cell_side_angstrom": 14.002, "positions_angstrom": {"Ge": [[4.658, 4.992, 4.427], [7.824, 10.602, 11.323], [11.139, 2.457, 6.181], [12.804, 7.683, 0.405], [10.028, 13.428, 7.882], [9.937, 10.702, 7.48], [1.009, 6.644, 10.83], [5.56, 5.099, 9.331], [4.571, 1.471, 10.358], [6.975, 3.756, 1.513], [12.758, 7.31, 4.405], [6.389, 12.614, 7.981], [13.759, 5.38, 0.949], [6.674, 13.698, 1.156], [3.468, 8.459, 8.357], [11.949, 8.005, 6.743], [3.481, 2.019, 2.916], [11.184, 4.65, 2.278], [8.635, 7.2, 10.259], [1.332, 3.272, 12.481], [12.196, 12.963, 0.415], [8.308, 6.547, 7.765], [13.986, 9.707, 13.394], [1.043, 4.703, 3.488], [9.598, 1.482, 1.45], [11.163, 10.723, 3.451], [13.185, 3.316, 9.143], [2.949, 0.266, 7.617], [1.315, 9.934, 5.006], [7.562, 10.203, 1.848], [2.153, 2.503, 6.184], [8.162, 2.845, 8.442], [8.613, 6.663, 1.076], [4.402, 10.918, 3.385], [13.364, 0.354, 7.235], [5.271, 6.961, 1.994], [2.956, 9.571, 11.69], [12.678, 5.925, 11.322], [4.254, 12.177, 6.716], [0.003, 10.163, 9.28], [0.585, 12.711, 12.035], [7.079, 1.221, 13.035]], "P": [[7.949, 0.798, 10.812], [0.65, 8.954, 11.305], [5.357, 10.78, 1.254], [3.446, 9.823, 6.281], [13.547, 2.655, 6.924], [11.775, 1.691, 10.151], [6.179, 13.713, 10.181], [10.387, 1.756, 8.457]], "Se": [[12.858, 12.131, 2.532], [12.821, 13.78, 9.512], [11.586, 2.191, 2.434], [7.541, 10.573, 8.237], [1.956, 11.136, 13.614], [8.741, 3.007, 13.717], [9.854, 13.41, 0.318], [3.474, 4.312, 2.194], [7.417, 8.025, 2.889], [7.731, 1.246, 2.863], [12.356, 4.944, 4.468], [5.394, 12.688, 4.616], [5.134, 2.604, 12.342], [12.301, 11.32, 12.638], [4.686, 2.99, 8.503], [1.321, 3.935, 10.023], [4.616, 8.834, 0.463], [4.856, 8.963, 4.76], [11.632, 5.184, 9.293], [2.565, 0.262, 10.174], [3.089, 10.657, 9.469], [11.305, 7.529, 12.491], [5.9, 6.283, 7.277], [11.583, 13.88, 5.726], [6.422, 8.327, 10.648], [1.11, 12.865, 6.846], [2.093, 11.359, 3.193], [8.724, 4.884, 3.01], [13.939, 0.408, 13.804], [9.085, 4.523, 6.734], [6.444, 5.866, 0.056]], "Te": [[1.133, 7.74, 3.298], [9.305, 8.31, 5.991], [8.724, 11.604, 3.8], [12.643, 3.858, 12.965], [5.634, 12.104, 12.014], [9.001, 9.898, 13.762], [2.322, 5.204, 5.952], [11.083, 8.206, 2.429], [1.016, 1.759, 3.785], [1.945, 5.891, 13.386], [7.796, 4.7, 10.689], [0.741, 7.764, 8.13], [4.926, 2.253, 5.055], [7.841, 0.311, 6.616], [12.348, 10.591, 5.863], [9.48, 12.83, 10.786], [4.305, 6.757, 11.003], [11.147, 9.698, 9.578], [3.991, 0.229, 1.174]]}}, "run_times": ["melt and quench on a learned NEP in LAMMPS, and an anneal on PET-MAD-S 1.6, 6 runs (100 atoms): 801 to 1,204 s each on 4 vCPUs (AMD EPYC, Intel Xeon).", "r²SCAN+rVV10 relaxation in VASP, 6 runs (100 atoms): 585 to 1,560 s each on 16 vCPUs (AMD EPYC, Intel Xeon).", "r²SCAN response to a field in VASP, 4 runs (100 atoms): 2,159 to 3,506 s each on 16 vCPUs (AMD EPYC).", "r²SCAN+rVV10 force constants in VASP, 4 runs (100 atoms): 469 to 1,951 s each on 16 vCPUs (AMD EPYC, Intel Xeon).", "r²SCAN+rVV10 elastic constants in VASP, 6 runs (100 atoms): 860 to 1,303 s each on 16 vCPUs (AMD EPYC, Intel Xeon).", "HSE06 levels in VASP, 4 runs (100 atoms): 150 to 313 s each on 16 vCPUs (AMD EPYC, Intel Xeon).", "r²SCAN optical spectrum in VASP, 4 runs (100 atoms): 350 to 561 s each on 16 vCPUs (AMD EPYC, Intel Xeon)."]}